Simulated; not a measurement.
{"formula": "CoSb3", "space_group": "Im-3", "property": "sound speeds, the Debye temperature, and rough estimates of the thermal conductivity", "method": {"name": "Christoffel's equation for sound, starting from the crystal as relaxed in revPBE+D3", "program": "dft", "run_in": "revPBE+D3", "by_quantity": ["Debye temperature, longitudinal speed of sound, transverse speed of sound: revPBE+D3, from the elastic constants"], "in_general": "The elastic constants, from strained cells in the ground state's own method, give the speeds and the Debye temperature. Cahill's model gives the conductivity of a glass, and Slack's formula a rough one for the crystal, with no scattering calculated and the anharmonicity guessed from Poisson's ratio. In our test on 51 measured crystals, with r²SCAN's elastic constants, Slack's was typically off by a factor of 2.6, either way. The ground state's own program gives the stresses. Our own scripts fit the elastic constants to them, and apply the published formulas."}, "structure": {"cell": {"a": 8.951}, "sites": [["Co", "8c", 0.25, 0.25, 0.25], ["Sb", "24g", 0, 0.1589, 0.3338]], "relaxed_in": "revPBE+D3", "starting_structure": "a measured one from the Crystallography Open Database"}, "values": {"longitudinal_sound_speed_of_a_polycrystal_in_km/s": 4.83, "shear_sound_speed_of_a_polycrystal_in_km/s": 2.86, "Debye_mean_of_the_sound_speeds_in_km/s": 3.15, "highest_sound_speed_in_any_direction_in_km/s": 5.17, "lowest_sound_speed_in_any_direction_in_km/s": 2.61, "acoustic_impedance_of_a_polycrystal_in_MRayl": 38.0, "Debye_temperature_from_the_elastic_constants_in_K": 333, "least_lattice_thermal_conductivity_at_300_K_by_Cahill's_model_in_W/(m_K)": 0.69, "lattice_thermal_conductivity_at_300_K_by_Slack's_formula_in_W/(m_K)": 9.4}, "notes_on_the_results": {"notes": ["Sound, from the elastic constants by the DFT code's revPBE+D3: in a polycrystal 4.83 km/s lengthwise and 2.86 in shear, from a bulk modulus of 97.9 GPa, a shear modulus of 64.3 GPa and a density of 7.86 g/cm³. Its acoustic impedance is 38.0 MRayl.", "The three waves' speeds in km/s are 5.17, 2.61 and 2.61 along a. Over all directions they range from 2.61 to 5.17.", "Debye temperature: 333 K, from a mean speed of 3.15 km/s, which is over the single crystal's directions and weights the slowest waves most.", "Cahill's model gives 0.69 W/(m K) at 300 K for the conductivity that its lattice would have as a glass, which is roughly the least that it could have.", "Slack's formula gives 9.4 W/(m K) at 300 K, for 16 atoms in the primitive cell and a Grüneisen parameter of 1.41, which is only guessed from Poisson's ratio, 0.23. No scattering of phonons was calculated."]}, "run_times": {"this_calculation": ["revPBE+D3 relaxation in a fixed cell for the elastic constants, 2 runs (16 atoms, 9×9×9 k-mesh): 2.8 min (5 steps) and 3.3 min (4 steps) on 16 vCPUs."]}}